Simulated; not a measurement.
{"formula": "LiAg2PuO4", "space_group": "P2/m", "property": "Bader charges", "method": {"name": "r²SCAN+U (U = 1 eV on Pu), with Bader's analysis of the density", "program": "our DFT code", "known_error": "In our tests on over 100 crystals, our DFT code's and VASP's mean charges of an element differed by 0.01 e in the median, and by about 0.3 e at most, in perchlorates, where our DFT code's match a calculation with all the electrons."}, "notes": ["Sites are numbered by element in the order of the structure's list, and are given only where an element's atoms differ by 0.05 e or more.", "A Bader charge is not an oxidation state: in a salt it's usually smaller, and in an alloy it also counts how the atoms share the space.", "Our own script averages the atoms' charges, and gives any maximum of the density on a bond between two like atoms of a non-metal or metalloid to those atoms.", "The values leave out spin–orbit coupling.", "The remaining notes are on the crystal's structure and ground state.", "r²SCAN+U can choose the wrong magnetic order, or give one to a crystal that really has none."], "caution": "The crystal's structure or ground state is in some doubt; see the notes after the results.", "structure": {"cell": {"a": 5.214, "b": 3.532, "c": 6.567, "beta": 107.76}, "sites": [["Li", "1a", 0, 0, 0], ["Ag", "1f", 0, 0.5, 0.5], ["Ag", "1g", 0.5, 0, 0.5], ["Pu", "1e", 0.5, 0.5, 0], ["O", "2m", 0.3973, 0, 0.1717], ["O", "2n", 0.115, 0.5, 0.8298]], "relaxed_in": "r²SCAN+U (U = 1 eV on Pu)", "starting_structure": "a calculated one from the Alexandria database"}, "values": {"mean_charges_e": {"Li": 0.91, "Ag": 0.53, "Pu": 2.54, "O": -1.13}, "charges_of_unlike_sites_e": {"O1": -1.2, "O2": -1.06}, "mean_basin_volumes_Å3": {"Li": 3.2, "Ag": 20.9, "Pu": 15.0, "O": 13.8}}, "ground_state": {"method": "r²SCAN+U", "program": "our DFT code", "energy_above_hull_meV_per_atom": 44, "magnetic_order": "antiferromagnetic"}, "notes_on_the_results": {"notes": ["The remaining notes are on the crystal's structure and ground state.", "The ground state's moments on plutonium are the spins alone, without the orbital moments that spin–orbit coupling brings. The real moments on plutonium, and their order, may be quite different, or they may vanish."]}, "run_times": {"this_property": ["Our DFT code, r²SCAN+U single point with Bader charges (16 atoms, 168 k-points, spin-polarised): 52 s on 16 vCPUs (Intel Xeon)."]}}